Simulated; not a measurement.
{"molecule": "Mo(NMe2)", "what": "The cross section and rate for the ionisation of (dimethylamido)molybdenum by electrons, with its polarisability, in the gas", "formula": "C2H6MoN", "ligands": {"NMe2": "dimethylamido"}, "about": "Each species is calculated as one molecule in vacuum, in its lowest form found. Molecules are chosen to fill series, and some have never been made.", "series": ["The ions of M(NMe2), in the gas", "The ions of MoX, in the gas", "The ions of MoOₙ(NMe2), in the gas", "The ions of Mo(NtBu)ₙ(NMe2), in the gas", "The ions of MoClₙ(NMe2), in the gas", "The ions of Mo(NMe2)ₙ, in the gas"], "method": {"structure": "The lowest form found of the neutral, a sextet, from starts that the learned potential OrbMol-v2 proposed. It was relaxed in ωB97X-D3(BJ), in PySCF.", "cross_section": "The binary-encounter-Bethe (BEB) model of Kim and Rudd (Phys. Rev. A 50, 3954), a formula with no fitted constant, on the binding and kinetic energies of Hartree–Fock orbitals from PySCF 2.15.1. Those are in def2-TZVP. The level with the largest share (97%) of the orbital that ωB97X-D3(BJ)'s ion lacks is moved to ωB97M-V's vertical ionisation energy, as is any that lies above that, and the others keep Hartree–Fock's energies, which are often too deep. The rates depend strongly on those levels, so they're rougher than the peak. It's the total over all the ions that a collision gives, but leaves out excitation followed by autoionisation. Orbitals of like energies are listed together. Atoms beyond Ne have that basis uncontracted, and SBKJC core potentials, after Huo and Kim (Chem. Phys. Lett. 319, 576). Ionisation from those cores is left out.", "on_G₀W₀'s_levels": "The same sum, on ωB97X-D3(BJ)'s orbitals in that basis, with their binding energies from PySCF's G₀W₀ (density-fitted, by analytic continuation), and with no level moved. Each estimates a band of the photoelectron spectrum, without spin–orbit coupling, though beyond about 20 eV a real band often breaks up into satellites. Levels that DFT puts deeper than 40 eV only keep DFT's energies, and are marked so. A level's make-up is Löwdin's, in the free atoms' orbitals. Each spin has levels of its own, which only roughly stand for the ion's multiplets.", "dipole_and_polarisability": "ωB97M-V without its VV10 term, in PySCF, with all electrons in x2c-TZVPPall and diffuse functions. The polarisability is the electronic part alone, from the dipole in small static fields."}, "checks_against_measurements": ["On 1 measured peak cross section of a transition metal's compound, BEB on Hartree–Fock's levels is off by 0.30 Å² (2.0%), but that is too few to judge. BEB on G₀W₀'s levels is off by 9.7%.", "The rates, and the cross sections away from the peak, aren't checked.", "On 23 measured first photoelectron bands of transition metals' compounds (mostly closed shells), G₀W₀ is off by a mean of 0.25 eV (2.6%) and at most 0.7 eV, which passes the limit of 5% that was set beforehand. Their deeper levels aren't checked.", "On 16 measured polarisabilities (of hydrides, halides, three metallocenes and OsO4), ωB97M-V is off by a mean of 0.31 Å³ (3.6%), which passes the limit of 6% that was set beforehand, as do its trends. It had no case like this one, so this counts as unchecked."], "doubts": ["Some of these results are doubtful; see the notes after them."], "vertical_ionisation_energy_eV": {"ωB97M-V": 6.19, "PBE0-D3(BJ)": 6.13, "r²SCAN-D4": 6.1, "B2GP-PLYP-D3(BJ)": 6.26, "CCSD(T)": 6.17}, "Hartree–Fock_orbitals_[binding_eV,kinetic_eV,electrons]": [[7.2, 17.3, 1], [7.3, 45.2, 1, "moved to the ionisation energy"], [8.8, 40.1, 1], [10.2, 52.7, 3], [11.2, 45.9, 1], [12.0, 42.8, 2], [13.5, 33.7, 2], [14.2, 27.4, 2], [15.8, 34.0, 2], [16.4, 26.9, 3], [16.6, 28.9, 1], [21.9, 40.0, 2], [25.4, 36.8, 2], [31.3, 47.0, 2], [44.9, 51.2, 2], [46.0, 49.8, 1], [52.6, 49.3, 3], [77.4, 33.1, 1], [83.0, 32.3, 1], [305.6, 436.0, 4], [421.8, 601.9, 2]], "BEB_cross_section_Å²": {"8 eV": 0.459, "10 eV": 1.26, "12 eV": 2.28, "15 eV": 4.0, "20 eV": 6.97, "30 eV": 10.9, "50 eV": 13.7, "70 eV": 14.2, "100 eV": 13.7, "200 eV": 10.7, "500 eV": 6.27, "1000 eV": 3.8}, "its_peak": {"eV": 68, "Å²": 14.2}, "BEB_rate_coefficient_for_Maxwellian_electrons_m³_per_s": {"kT = 2 eV": {"value": 1.5e-15, "with_the_methods'_highest_and_lowest_ionisation_energies": [1.4e-15, 1.5e-15]}, "kT = 3 eV": {"value": 7e-15, "with_the_methods'_highest_and_lowest_ionisation_energies": [6.9e-15, 7.2e-15]}, "kT = 5 eV": {"value": 3.1e-14, "with_the_methods'_highest_and_lowest_ionisation_energies": [3e-14, 3.1e-14]}, "kT = 10 eV": {"value": 1.2e-13, "with_the_methods'_highest_and_lowest_ionisation_energies": [1.2e-13, 1.2e-13]}}, "on_G₀W₀'s_levels": {"G₀W₀_levels_[binding_eV,kinetic_eV,electrons,make-up]": [[6.3, 48.2, 1, "42% N 2p, 41% Mo 4d"], [7.2, 20.4, 1, "69% Mo 5s, 24% Mo 4d"], [7.9, 40.6, 1, "65% N 2p"], [8.1, 51.6, 3, "98% Mo 4d"], [9.3, 43.4, 1, "54% Mo 4d, 31% N 2p"], [11.0, 44.3, 1, "44% N 2p"], [11.3, 44.3, 1, "39% N 2p"], [12.8, 34.1, 2, "53% C 2p, 33% H 1s"], [13.5, 28.0, 2, "59% C 2p, 38% H 1s"], [14.8, 35.3, 2, "47% C 2p, 28% N 2p"], [15.1, 26.4, 2, "52% C 2p, 26% H 1s"], [15.4, 29.0, 2, "48% C 2p, 24% H 1s"], [19.6, 41.1, 2, "32% H 1s, 23% C 2p"], [22.6, 38.0, 2, "48% C 2s, 32% H 1s"], [26.8, 47.8, 2, "42% N 2s, 28% C 2s"], [41.9, 50.4, 3, "99% Mo 4p", "DFT's"], [45.3, 49.8, 3, "99% Mo 4p", "DFT's"], [69.3, 33.1, 1, "99% Mo 4s", "DFT's"], [72.1, 32.9, 1, "99% Mo 4s", "DFT's"], [279.7, 435.5, 4, "99% C 1s", "DFT's"], [391.1, 601.4, 2, "100% N 1s", "DFT's"]], "BEB_cross_section_Å²": {"8 eV": 0.408, "10 eV": 1.75, "12 eV": 3.15, "15 eV": 5.25, "20 eV": 8.74, "30 eV": 13.1, "50 eV": 16.1, "70 eV": 16.5, "100 eV": 15.7, "200 eV": 12.2, "500 eV": 7.08, "1000 eV": 4.27}, "its_peak": {"eV": 66, "Å²": 16.5}, "BEB_rate_coefficient_for_Maxwellian_electrons_m³_per_s": {"kT = 2 eV": 1.9e-15, "kT = 3 eV": 9.1e-15, "kT = 5 eV": 3.9e-14, "kT = 10 eV": 1.5e-13}, "agreement": "Its first level, at 6.28 eV, is 2% above ωB97M-V's vertical ionisation energy. Its peak is 16% above that on Hartree–Fock's levels, and its rate at kT = 3 eV is 29% above theirs."}, "in_ωB97M-V": {"dipole_moment_D": 0.94, "mean_polarisability_Å³": 15.8}, "atoms_in_ωB97X-D3(BJ)_Å": "Mo 0.000 0.000 0.000; C -2.947 -0.563 0.236; N -1.642 -0.670 0.845; C -1.664 -1.304 2.142; H -2.876 -0.075 -0.741; H -3.640 0.030 0.853; H -3.409 -1.551 0.080; H -2.055 -2.332 2.090; H -0.654 -1.357 2.561; H -2.290 -0.749 2.859", "notes_on_the_results": {"doubts": ["In the reference determinant of B2GP-PLYP-D3(BJ), Mo(NMe2)⁺ at the neutral's structure is a mixture of spins (⟨S²⟩ is 6.63, against 6.00 for a pure quintet), which makes B2GP-PLYP-D3(BJ) less sure."]}, "run_times": ["ωB97X-D3(BJ) relaxations of a neutral species, with its vibrations, and its single points in four functionals and with spin–orbit coupling, and its ions at that structure, its Hartree–Fock orbitals and its dipole in small fields, in PySCF (10 atoms): 1,298 s on 4 vCPUs (AMD EPYC).", "ωB97X-D3(BJ) single points of a neutral and its cation, with the neutral's Hartree–Fock orbitals and G0W0 levels, in PySCF (10 atoms): 81 s on 4 vCPUs (Intel Xeon)."]}